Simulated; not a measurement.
{"formula": "Ti2CrGe2", "space_group": "P4/mbm", "property": "orbital make-up of the electronic states", "method": {"name": "r²SCAN, with Löwdin's projections of the states", "program": "our DFT code", "known_error": "In our tests on 61 crystals, our DFT code and VASP agreed within 0.05 eV on a centre and 1 point on a share nine times in ten, but another choice of orbitals often changes a share by 10 to 60% of itself, and typically moves a centre by 0.1 eV, or by 0.3 for an early metal's d and 0.7 for a metal's p."}, "notes": ["Our DFT code projects the states on free atoms' orbitals, made orthogonal by Löwdin's method, and our own script averages over energy, so counts and shares are approximate.", "A shell's centre is the mean energy of the middle 80% of its filled states, over all its element's atoms, and its marks are the means around their 10% and 90% points. Its count includes its share of the bonds, so a formally empty shell has one too.", "Energies are from the Fermi level, and states are counted down to −17 eV. A shell may have gaps between its marks, so its centre is a mean and needn't be a level. Weight in a distant band can pull a mark far out, and the centre too.", "Densities of states are of both spins, and are converged to about 5%, except beside narrow peaks and in dips. Those at the Fermi level are averaged over about 0.1 eV, so beside a steep edge they take in its tail.", "The rest of the states lies in shells that aren't named, such as most elements' outer s, or in no orbital, as between the atoms. Most metals' empty p shells aren't projected on, so their neighbours' counts and shares take in part of that weight.", "The remaining notes are on the crystal's structure and ground state.", "r²SCAN puts the magnetic metals Cr, Fe and Co too low in energy beside many of their compounds, so one that has been made can seem unstable, most of all where that element is among its competing phases.", "r²SCAN can give a metal moments that are too large, or that the real one lacks, and can choose the wrong order."], "values": {"filled_shells": {"Ti 3d": {"electrons_per_atom": 3.0, "centre_eV": -1.81, "lower_mark_eV": -5.2, "upper_mark_eV": -0.3}, "Cr 3d": {"electrons_per_atom": 5.1, "centre_eV": -1.85, "lower_mark_eV": -3.9, "upper_mark_eV": -0.5}, "Ge 4s": {"electrons_per_atom": 1.3, "centre_eV": -9.53, "lower_mark_eV": -11.4, "upper_mark_eV": -6.0}, "Ge 4p": {"electrons_per_atom": 3.1, "centre_eV": -3.57, "lower_mark_eV": -6.6, "upper_mark_eV": -1.7}}, "states_at_the_fermi_level_per_eV_per_atom": 0.67, "mean_states_per_eV_per_atom_in_ranges_from_the_fermi_level": {"−1.5 to 0 eV": 0.74, "−0.3 to 0 eV": 0.75, "0 to 0.3 eV": 0.58, "0 to 1.5 eV": 0.75}, "shares_at_the_fermi_level_percent": {"Ti 3d": 59, "Cr 3d": 26, "Ge 4p": 8, "Ge 4s": 2, "the rest": 6}, "states_at_the_fermi_level_per_eV_per_atom_of_its_element": {"Ti 3d": 0.98, "Cr 3d": 0.87, "Ge 4s": 0.03, "Ge 4p": 0.13}}, "structure": {"cell": {"a": 6.513, "c": 3.662}, "sites": [["Ti", "4g", 0.1675, 0.6675, 0], ["Cr", "2b", 0, 0, 0.5], ["Ge", "4h", 0.3634, 0.8634, 0.5]], "relaxed_in": "r²SCAN", "starting_structure": "a calculated one from the Alexandria database"}, "ground_state": {"method": "r²SCAN", "program": "our DFT code", "energy_above_hull_meV_per_atom": 58, "magnetic_order": "ferrimagnetic"}, "notes_on_the_results": {"notes": ["Within 1.5 eV of the Fermi level the density of states, per eV and atom and averaged over about 0.1 eV, is highest (1.18) at +1.35 eV. Within 1.5 eV of the Fermi level it is lowest (0.48) at +0.30 eV."]}, "run_times": {"this_property": ["Our DFT code, r²SCAN single point with density of states (10 atoms, 360 k-points, 1,800-point k-mesh for the density of states, spin-polarised): 51 s on 16 vCPUs (AMD EPYC)."]}}